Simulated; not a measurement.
{"series": "Selective deposition: a molecule's loss from a layer of hexyne [3-hexyne] on bare Mo(110), by each co-reactant", "what_changes": "the co-reactant", "about": "These values are gathered from the members' own records, and the series may have further members that aren't given here. A pair of members is compared in the methods that have both. The methods disagree on it if two put it in opposite orders, each by more than any stated margin, and it's otherwise too close to tell if one is within that margin. Signs are counted likewise. A percentage is null where the mean size is within the margin. Agreement between methods doesn't show that they're right.", "quantities": [{"quantity": "the energy of the fastest reaction's top, from the reactants, in eV", "methods_and_checks": ["Each member is the first loss from one small, full layer, of a molecule from its better-held half (or of the nearest pairs, for a disulfide). A molecule's going back as it came is left out of the losses by heat. Which sorts were searched depends on what lies near those molecules, such as a proton of the face's, so a difference between members may be their packings' doing. A lower path, or another reaction altogether, may exist. Plane-wave PAW DFT on slabs in the DFT code. Learned potentials proposed the structures, r²SCAN+rVV10 converged them, and any other method is a single point on those. Energies have no zero-point terms. The fastest of the searched reactions is taken for each member, by transition-state theory at 250 °C and 10 Pa, so its sort can change along the series. No rate can exceed the gas's collisions with a site. A star marks what is bound to the surface, and an amorphous face is one small patch, whose sites may not be typical. A product can fall back until its by-product leaves, or until a further step uses it up, which is assumed to take a second. An H atom that splits off an arriving molecule on a metal is assumed not to return. This method's transition states missed our check against measurements: r²SCAN+rVV10 put 18 of 19, mostly of small molecules on silicon and metals, lower against the gas than experiments do, and was off by 0.38 eV on average (76% of their mean size, or 3.7 decades in a rate at 250 °C), and rev-vdW-DF2 by 0.30 eV (59%). A second check judged r²SCAN+rVV10's mean errors by pass marks that we fixed beforehand. Its measurements are mostly of small molecules, and its desorptions mostly of weakly bound ones, near 200 K. The 55 free-energy barriers to desorption from metals were 22% off, mostly too high, which passes, but is no better than guessing one value for all (rev-vdW-DF2 was 30% off, mostly too low, and misses). Without Au and Ag r²SCAN+rVV10's error is 32%, which would miss. The 31 on bare oxides and graphite were 18% off, which passes (rev-vdW-DF2 was 29% off, and misses). The 20 prefactors of desorption were 1.5 decades off, mostly too high, which only just passes, but is no better than guessing one value for all. The 16 free-energy barriers to a first reaction on metals were 26% off, mostly too low, which misses (rev-vdW-DF2 was 26% off, mostly too low, and misses). The 14 free-energy barriers to a layer's decomposition on metals were 51% off, mostly too high, which misses, and is no better than guessing one value for all (rev-vdW-DF2 was 50% off, and misses). The worst was four times too high, in a perfect layer that left its fragments no free site, and 3 more layers gave no value. The 10 chances that a precursor reacts at a collision were 4.2 decades off, too high in 8, which misses, and is no better than guessing one value for all (rev-vdW-DF2 was 4.0 decades off, too high in 8, and misses). About half of those references are our estimates from the dose that saturates a face, whereas the calculation is for its best site. The 12 chances that H₂ or CH₄ reacts at a collision with a metal were 1.6 decades off, too high in 12, which passes (rev-vdW-DF2 was 1.0 decades off, too high in 10, and passes). The 43 full layers' densities were 27% off, which misses. On metals the outcome was right for 42 of 43 molecules that react on heating, and 18 of 27 that leave whole, which misses. Another 5 of its slowest cases hadn't ended. No rate was checked for a precursor of Mo, Ru or Hf, on a native oxide, or for any precursor on a layer. These are calculated steps on ideal slabs, and no forecast of whether or where a film grows, even where the methods agree. A rule that we built on such steps called 22 of 50 published cases of selective deposition rightly (44%), where always saying “no selectivity” gets 25."], "members": [{"member": "H₂O [water]", "note": "C₆H₉* + H₂O → hexyne + OH*. In r²SCAN+rVV10 its products lie 1.15 eV above that top, which can matter more to its rate. Its cell is the wider one. The layer is crowded, in that its weakest molecule gains 1.1 eV less than a lone one in r²SCAN+rVV10. Any one molecule's loss can relieve that, so a fast loss may only thin the layer. ", "r²SCAN+rVV10": -0.03, "rev-vdW-DF2": 0.06, "optB88-vdW": 0.03}]}, {"quantity": "the fastest reaction's barrier from the bound molecule, in eV", "methods_and_checks": ["Each member is the first loss from one small, full layer, of a molecule from its better-held half (or of the nearest pairs, for a disulfide). A molecule's going back as it came is left out of the losses by heat. Which sorts were searched depends on what lies near those molecules, such as a proton of the face's, so a difference between members may be their packings' doing. A lower path, or another reaction altogether, may exist. Plane-wave PAW DFT on slabs in the DFT code. Learned potentials proposed the structures, r²SCAN+rVV10 converged them, and any other method is a single point on those. Energies have no zero-point terms. The fastest of the searched reactions is taken for each member, by transition-state theory at 250 °C and 10 Pa, so its sort can change along the series. No rate can exceed the gas's collisions with a site. A star marks what is bound to the surface, and an amorphous face is one small patch, whose sites may not be typical. A product can fall back until its by-product leaves, or until a further step uses it up, which is assumed to take a second. An H atom that splits off an arriving molecule on a metal is assumed not to return. This method's transition states missed our check against measurements: r²SCAN+rVV10 put 18 of 19, mostly of small molecules on silicon and metals, lower against the gas than experiments do, and was off by 0.38 eV on average (76% of their mean size, or 3.7 decades in a rate at 250 °C), and rev-vdW-DF2 by 0.30 eV (59%). A second check judged r²SCAN+rVV10's mean errors by pass marks that we fixed beforehand. Its measurements are mostly of small molecules, and its desorptions mostly of weakly bound ones, near 200 K. The 55 free-energy barriers to desorption from metals were 22% off, mostly too high, which passes, but is no better than guessing one value for all (rev-vdW-DF2 was 30% off, mostly too low, and misses). Without Au and Ag r²SCAN+rVV10's error is 32%, which would miss. The 31 on bare oxides and graphite were 18% off, which passes (rev-vdW-DF2 was 29% off, and misses). The 20 prefactors of desorption were 1.5 decades off, mostly too high, which only just passes, but is no better than guessing one value for all. The 16 free-energy barriers to a first reaction on metals were 26% off, mostly too low, which misses (rev-vdW-DF2 was 26% off, mostly too low, and misses). The 14 free-energy barriers to a layer's decomposition on metals were 51% off, mostly too high, which misses, and is no better than guessing one value for all (rev-vdW-DF2 was 50% off, and misses). The worst was four times too high, in a perfect layer that left its fragments no free site, and 3 more layers gave no value. The 10 chances that a precursor reacts at a collision were 4.2 decades off, too high in 8, which misses, and is no better than guessing one value for all (rev-vdW-DF2 was 4.0 decades off, too high in 8, and misses). About half of those references are our estimates from the dose that saturates a face, whereas the calculation is for its best site. The 12 chances that H₂ or CH₄ reacts at a collision with a metal were 1.6 decades off, too high in 12, which passes (rev-vdW-DF2 was 1.0 decades off, too high in 10, and passes). The 43 full layers' densities were 27% off, which misses. On metals the outcome was right for 42 of 43 molecules that react on heating, and 18 of 27 that leave whole, which misses. Another 5 of its slowest cases hadn't ended. No rate was checked for a precursor of Mo, Ru or Hf, on a native oxide, or for any precursor on a layer. These are calculated steps on ideal slabs, and no forecast of whether or where a film grows, even where the methods agree. A rule that we built on such steps called 22 of 50 published cases of selective deposition rightly (44%), where always saying “no selectivity” gets 25."], "members": [{"member": "H₂O [water]", "note": "C₆H₉* + H₂O → hexyne + OH*. In r²SCAN+rVV10 its products lie 1.15 eV above that top, which can matter more to its rate. Its cell is the wider one. The layer is crowded, in that its weakest molecule gains 1.1 eV less than a lone one in r²SCAN+rVV10. Any one molecule's loss can relieve that, so a fast loss may only thin the layer. ", "r²SCAN+rVV10": 0.49, "rev-vdW-DF2": 0.47, "optB88-vdW": 0.44}]}, {"quantity": "the fastest reaction's effective free-energy barrier G at 250 °C and 10 Pa, in eV, such that its rate for a site is (kT/h) exp(−G/kT)", "methods_and_checks": ["Each member is the first loss from one small, full layer, of a molecule from its better-held half (or of the nearest pairs, for a disulfide). A molecule's going back as it came is left out of the losses by heat. Which sorts were searched depends on what lies near those molecules, such as a proton of the face's, so a difference between members may be their packings' doing. A lower path, or another reaction altogether, may exist. Plane-wave PAW DFT on slabs in the DFT code. Learned potentials proposed the structures, r²SCAN+rVV10 converged them, and any other method is a single point on those. Energies have no zero-point terms. The fastest of the searched reactions is taken for each member, by transition-state theory at 250 °C and 10 Pa, so its sort can change along the series. No rate can exceed the gas's collisions with a site. A star marks what is bound to the surface, and an amorphous face is one small patch, whose sites may not be typical. A product can fall back until its by-product leaves, or until a further step uses it up, which is assumed to take a second. An H atom that splits off an arriving molecule on a metal is assumed not to return. This method's transition states missed our check against measurements: r²SCAN+rVV10 put 18 of 19, mostly of small molecules on silicon and metals, lower against the gas than experiments do, and was off by 0.38 eV on average (76% of their mean size, or 3.7 decades in a rate at 250 °C), and rev-vdW-DF2 by 0.30 eV (59%). A second check judged r²SCAN+rVV10's mean errors by pass marks that we fixed beforehand. Its measurements are mostly of small molecules, and its desorptions mostly of weakly bound ones, near 200 K. The 55 free-energy barriers to desorption from metals were 22% off, mostly too high, which passes, but is no better than guessing one value for all (rev-vdW-DF2 was 30% off, mostly too low, and misses). Without Au and Ag r²SCAN+rVV10's error is 32%, which would miss. The 31 on bare oxides and graphite were 18% off, which passes (rev-vdW-DF2 was 29% off, and misses). The 20 prefactors of desorption were 1.5 decades off, mostly too high, which only just passes, but is no better than guessing one value for all. The 16 free-energy barriers to a first reaction on metals were 26% off, mostly too low, which misses (rev-vdW-DF2 was 26% off, mostly too low, and misses). The 14 free-energy barriers to a layer's decomposition on metals were 51% off, mostly too high, which misses, and is no better than guessing one value for all (rev-vdW-DF2 was 50% off, and misses). The worst was four times too high, in a perfect layer that left its fragments no free site, and 3 more layers gave no value. The 10 chances that a precursor reacts at a collision were 4.2 decades off, too high in 8, which misses, and is no better than guessing one value for all (rev-vdW-DF2 was 4.0 decades off, too high in 8, and misses). About half of those references are our estimates from the dose that saturates a face, whereas the calculation is for its best site. The 12 chances that H₂ or CH₄ reacts at a collision with a metal were 1.6 decades off, too high in 12, which passes (rev-vdW-DF2 was 1.0 decades off, too high in 10, and passes). The 43 full layers' densities were 27% off, which misses. On metals the outcome was right for 42 of 43 molecules that react on heating, and 18 of 27 that leave whole, which misses. Another 5 of its slowest cases hadn't ended. No rate was checked for a precursor of Mo, Ru or Hf, on a native oxide, or for any precursor on a layer. These are calculated steps on ideal slabs, and no forecast of whether or where a film grows, even where the methods agree. A rule that we built on such steps called 22 of 50 published cases of selective deposition rightly (44%), where always saying “no selectivity” gets 25."], "members": [{"member": "H₂O [water]", "note": "C₆H₉* + H₂O → hexyne + OH*. In r²SCAN+rVV10 its products lie 1.15 eV above that top, which can matter more to its rate. In r²SCAN+rVV10 that rate is 10^-3.8 s⁻¹. Its cell is the wider one. The layer is crowded, in that its weakest molecule gains 1.1 eV less than a lone one in r²SCAN+rVV10. Any one molecule's loss can relieve that, so a fast loss may only thin the layer. ", "r²SCAN+rVV10": 1.74, "rev-vdW-DF2": 1.65, "optB88-vdW": 1.47}]}]}